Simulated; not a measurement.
{"formula": "Ca3In2Si3O12", "space_group": "Ia-3d", "property": "Bader charges", "method": {"name": "r²SCAN, with Bader's analysis of the density", "program": "our DFT code", "known_error": "In our tests on over 100 crystals, our DFT code's and VASP's mean charges of an element differed by 0.01 e in the median, and by about 0.3 e at most, in perchlorates, where our DFT code's match a calculation with all the electrons."}, "notes": ["A Bader charge is not an oxidation state: in a salt it's usually smaller, and in an alloy it also counts how the atoms share the space.", "Our own script averages the atoms' charges, and gives any maximum of the density on a bond between two like atoms of a non-metal or metalloid to those atoms.", "The remaining notes are on the crystal's structure and ground state.", "The gap in r²SCAN is typically 20 to 30% too narrow, by our tests."], "structure": {"cell": {"a": 12.331}, "sites": [["Ca", "24c", 0.125, 0, 0.25], ["In", "16a", 0, 0, 0], ["Si", "24d", 0.375, 0, 0.25], ["O", "96h", 0.0404, 0.0528, 0.6611]], "relaxed_in": "r²SCAN", "starting_structure": "a calculated one from the Materials Project"}, "values": {"mean_charges_e": {"Ca": 1.63, "In": 2.04, "Si": 3.3, "O": -1.57}, "mean_basin_volumes_Å3": {"Ca": 11.4, "In": 11.1, "Si": 2.9, "O": 14.1}}, "ground_state": {"method": "r²SCAN", "program": "our DFT code", "energy_above_hull_meV_per_atom": 0, "magnetic_order": "none"}, "run_times": {"this_property": ["Our DFT code, r²SCAN single point with Bader charges (80 atoms, 4×4×4 k-mesh): 48 s on 16 vCPUs (AMD EPYC)."]}}